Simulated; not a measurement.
{"formula": "TiNbCP", "space_group": "P6_3mc", "property": "Bader charges", "method": {"name": "r²SCAN, with Bader's analysis of the density", "program": "our DFT code", "known_error": "In our tests on over 100 crystals, our DFT code's and VASP's mean charges of an element differed by 0.01 e in the median, and by about 0.3 e at most, in perchlorates, where our DFT code's match a calculation with all the electrons."}, "notes": ["A Bader charge is not an oxidation state: in a salt it's usually smaller, and in an alloy it also counts how the atoms share the space.", "Our own script averages the atoms' charges, and gives any maximum of the density on a bond between two like atoms of a non-metal or metalloid to those atoms.", "Electrons between the atoms, as in an electride, count as an atom's unless the density has a maximum there."], "structure": {"cell": {"a": 3.242, "c": 11.496}, "sites": [["Ti", "2b", "1/3", "2/3", 0], ["Nb", "2b", "1/3", "2/3", 0.2976], ["C", "2a", 0, 0, 0.4043], ["P", "2b", "1/3", "2/3", 0.6476]], "relaxed_in": "r²SCAN", "starting_structure": "a calculated one from the Open Quantum Materials Database"}, "values": {"mean_charges_e": {"Ti": 1.63, "Nb": 1.57, "C": -1.91, "P": -1.29}, "mean_basin_volumes_Å3": {"Ti": 8.7, "Nb": 12.0, "C": 12.7, "P": 18.9}}, "ground_state": {"method": "r²SCAN", "program": "our DFT code", "energy_above_hull_meV_per_atom": 0, "magnetic_order": "none"}, "run_times": {"this_property": ["Our DFT code, r²SCAN single point with Bader charges (8 atoms, 1,125 k-points): 21 s on 4 vCPUs (AMD EPYC)."]}}